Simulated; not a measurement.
{"formula": "Rb3AgF7", "space_group": "P4/mbm", "property": "electric field gradients and quadrupole couplings", "method": {"name": "r²SCAN", "program": "dft", "known_error": "In our tests on 74 crystals, none a known magnet or with a U, 83 quadrupole couplings lay typically 10% from the measured ones, but small ones can be far off, and in four salts with nearly degenerate d orbitals Fe's Mössbauer splittings were mostly 1.6 to 3 times too large."}, "notes": ["The gradients are for atoms at rest. Vzz is the tensor's principal value of largest size. A coupling is the size of eQVzz/h, for the isotope's tabulated quadrupole moment Q (Stone, IAEA, INDC(NDS)-0833, 2021). A site's number counts its element's sites in the structure's order.", "The gradients are those of the magnetic state, whose order, uneven filling of the orbitals or slight distortion can give a site a gradient or an asymmetry that the structure's symmetry forbids. Where it makes a site's atoms differ, the largest is given. An NQR line leaves out the hyperfine field of that order, which would split it.", "The remaining notes are on the crystal's structure and ground state.", "r²SCAN can choose the wrong magnetic order, or give one to a crystal that really has none."], "caution": "The crystal's structure or ground state is in some doubt; see the notes after the results.", "structure": {"cell": {"a": 8.029, "c": 6.143}, "sites": [["Rb", "2a", 0, 0, 0], ["Rb", "4h", 0.1823, 0.6823, 0.5], ["Ag", "2d", 0, 0.5, 0], ["F", "2b", 0, 0, 0.5], ["F", "4g", 0.1672, 0.6672, 0], ["F", "8k", 0.3779, 0.8779, 0.2383]], "relaxed_in": "r²SCAN", "starting_structure": "a calculated one from the Alexandria database"}, "values": {"sites": {"Rb1": {"Vzz_1e21_V_per_m2": -1.93, "asymmetry": 0.0, "Vzz_axis": "along c (towards a neighbouring F)", "isotope": "87Rb", "quadrupole_coupling_size_MHz": 6.23, "highest_NQR_line_MHz": 3.11}, "Rb2": {"Vzz_1e21_V_per_m2": 2.29, "asymmetry": 0.53, "Vzz_axis": "along c", "isotope": "87Rb", "quadrupole_coupling_size_MHz": 7.41, "highest_NQR_line_MHz": 3.87}, "Ag": {"Vzz_1e21_V_per_m2": 18.4, "asymmetry": 0.08}, "F1": {"Vzz_1e21_V_per_m2": 0.22, "asymmetry": 0.0}, "F2": {"Vzz_1e21_V_per_m2": 25.2, "asymmetry": 0.03}, "F3": {"Vzz_1e21_V_per_m2": 18.5, "asymmetry": 0.03}}}, "ground_state": {"method": "r²SCAN", "program": "dft", "energy_above_hull_meV_per_atom": 12, "magnetic_order": "antiferromagnetic"}, "notes_on_the_results": {"notes": ["The remaining notes are on the crystal's structure and ground state.", "Without a U, the gap in r²SCAN of a compound with moments on an open d shell can be several times too narrow."]}, "run_times": {"this_property": ["r²SCAN single point with electric field gradients (44 atoms, 108 k-points, spin-polarised): 27 s on 16 vCPUs (AMD EPYC)."]}}